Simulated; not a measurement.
{"formula": "Ca5(PO4)3F", "space_group": "P6_3/m", "property": "the elastic constants, and the bulk, shear and Young's moduli", "method": {"name": "small strains, starting from the crystal as relaxed in vdW-DF3-opt2", "program": "VASP 6.6.1", "run_in": "vdW-DF3-opt2", "as_run": ["VASP strained the relaxed crystal, in vdW-DF3-opt2."], "in_general": "The cell is strained slightly along each independent direction, its atoms are relaxed, and the elastic constants are read from the stresses, in the ground state's own method and magnetic order. The moduli are Hill's means for a dense polycrystal at 0 K. They say how a perfect crystal gives at first, and nothing of when it yields or breaks. Our DFT code, VASP or ABINIT gives the forces and stresses, and our own scripts fit the constants to them. Outside our DFT code they also relax the atoms, and they correct VASP's stress for its cutoff."}, "notes": ["VASP strained the relaxed crystal, in vdW-DF3-opt2."], "caution": "Some of these results are doubtful; see the notes after them.", "structure": {"cell": {"a": 9.356, "c": 6.855}, "sites": [["Ca", "4f", "1/3", "2/3", 0.0006], ["Ca", "6h", 0.0053, 0.2476, 0.25], ["P", "6h", 0.3985, 0.3686, 0.25], ["O", "6h", 0.1592, 0.6741, 0.25], ["O", "6h", 0.5322, 0.1228, 0.25], ["O", "12i", 0.0867, 0.3416, 0.5682], ["F", "2a", 0, 0, 0.25]], "relaxed_in": "vdW-DF3-opt2", "starting_structure": "a measured one from the Crystallography Open Database"}, "values": {"bulk_modulus_in_GPa": null, "shear_modulus_in_GPa": null, "Young's_modulus_in_GPa": null}, "notes_on_the_results": {"notes": ["Stiffness: a strain of about 1% moves atoms by up to 0.19 Å, too far for the stresses to be taken as linear in it, so there are no reliable elastic constants. The crystal is very soft along that motion, or unstable. Atoms of the site O3 move furthest, one of them roughly along [21−1], under the strain ε₁ = −1%, ε₄ = −1.5% (x along a and y in the plane of a and b).", "A linear fit to the stresses all the same gives, in GPa, C₁₁ = 148, C₁₂ = 49.1, C₁₃ = 65.6, C₃₃ = 191, C₄₄ = 29.2 (atoms relaxed under strains of about 1%, x along a and y in the plane of a and b). Hill's mean of those gives a bulk modulus of 92.9 GPa and a shear modulus of 40.4 GPa. These numbers may be far off, and don't count as results."]}, "run_times": {"this_calculation": ["The learned potential PET-OMat, finite-difference Hessian to precondition DFT's relaxation, 4 runs (42 atoms): 11 to 18 s each on 4 vCPUs (Intel Xeon), summing to 57 s.", "VASP, vdW-DF3-opt2 relaxation in a fixed cell for the elastic constants, 4 runs (42 atoms, 45 k-points): from 6.3 min (3 steps) to 63 min (13 steps) on 32 vCPUs, summing to 2.0 h.", "Together these used 63 vCPU-hours."]}}